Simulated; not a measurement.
{"formula": "MgHgZn2S4", "space_group": "I-42m", "property": "Raman spectrum", "method": {"name": "harmonic modes at Γ, from force constants, Born charges and Raman tensors by perturbation theory in r²SCAN, with Placzek's formula for a powder's areas at 532 nm and 300 K, off resonance", "program": "The DFT code, with our own scripts for the modes, their symmetries and their areas", "known_error": "In our tests on 40 insulators, half of 110 measured Raman lines were met within 1.4%, and nine in ten within 7%; the line of largest area was the one that is measured strongest in 8 of 10 crystals (whose spectra we took from memory), and no efficiency was set against a measured one."}, "notes": ["Strongest means of largest area. Widths aren't calculated, and a narrow line may stand taller.", "Only a few kinds of bond are examined in naming a mode's motion, so it may also stretch others.", "Stability away from Γ wasn't calculated.", "The values leave out spin–orbit coupling.", "The remaining notes are on the crystal's structure and ground state.", "The gap in r²SCAN is typically 20 to 30% too narrow, by our tests."], "caution": "Some of these results are doubtful; see the notes after them.", "values": {"lines_allowed_by_symmetry": 14, "strongest_line_cm-1": 53, "strongest_line_percent_of_area": 31, "strongest_line_efficiency_1e-9_per_cm_per_sr": 390, "total_efficiency_1e-9_per_cm_per_sr": 1300, "lines": [{"frequency_cm-1": 53, "symmetry": "E", "area_percent_of_strongest": 100, "kinetic_energy_and_motion": "Hg 49%, Zn 37%"}, {"frequency_cm-1": 69, "symmetry": "B2", "area_percent_of_strongest": 78, "kinetic_energy_and_motion": "Hg 51%, S 22%"}, {"frequency_cm-1": 97, "symmetry": "B1", "area_percent_of_strongest": "<1", "kinetic_energy_and_motion": "Zn 89%"}, {"frequency_cm-1": 122, "symmetry": "E", "area_percent_of_strongest": 13, "kinetic_energy_and_motion": "Zn 53%, S 27%, Mg 20%"}, {"frequency_cm-1": 186, "symmetry": "E", "area_percent_of_strongest": 4, "kinetic_energy_and_motion": "Zn 50%, S 28%"}, {"frequency_cm-1": 222, "symmetry": "B2", "area_percent_of_strongest": 22, "kinetic_energy_and_motion": "Zn 55%, S 24%, Mg 18%"}, {"frequency_cm-1": 258, "symmetry": "E", "area_percent_of_strongest": 1, "kinetic_energy_and_motion": "S 70%, Zn 17%; stretches Zn–S"}, {"frequency_cm-1": 263, "symmetry": "B2", "area_percent_of_strongest": 1, "kinetic_energy_and_motion": "S 81%"}, {"frequency_cm-1": 276, "symmetry": "A1", "area_percent_of_strongest": 54, "kinetic_energy_and_motion": "S 100%"}, {"frequency_cm-1": 284, "symmetry": "E", "area_percent_of_strongest": 9, "kinetic_energy_and_motion": "S 84%, Zn 15%; stretches Zn–S"}, {"frequency_cm-1": 301, "symmetry": "B1", "area_percent_of_strongest": 6, "kinetic_energy_and_motion": "S 89%; stretches Zn–S"}, {"frequency_cm-1": 307, "symmetry": "A1", "area_percent_of_strongest": 37, "kinetic_energy_and_motion": "S 100%"}, {"frequency_cm-1": 343, "symmetry": "E", "area_percent_of_strongest": "<1", "kinetic_energy_and_motion": "S 51%, Mg 49%; stretches Mg–S"}, {"frequency_cm-1": 375, "symmetry": "B2", "area_percent_of_strongest": 1, "kinetic_energy_and_motion": "Mg 54%, S 46%; stretches Mg–S"}], "optical_modes_by_where_symmetry_allows_them": {"Raman": "2A1 + 2B1", "Raman and infrared": "4B2 + 6E", "neither Raman nor infrared": "A2"}, "mean_electronic_permittivity": 5.52}, "structure": {"cell": {"a": 5.544, "c": 11.337}, "sites": [["Mg", "2a", 0, 0, 0], ["Hg", "2b", 0, 0, 0.5], ["Zn", "4d", 0, 0.5, 0.25], ["S", "8i", 0.2406, 0.2406, 0.1358]], "relaxed_in": "r²SCAN", "starting_structure": "a calculated one from the Alexandria database"}, "ground_state": {"method": "r²SCAN", "program": "dft", "energy_above_hull_meV_per_atom": 31, "magnetic_order": "none"}, "notes_on_the_results": {"notes": ["The line at 69 cm⁻¹ is 78% as strong as the strongest, so the calculation's error could make them change places.", "With a least direct gap of only 2.06 eV in r²SCAN, the Raman strengths are rough, and in our test a gap of 1.2 eV gave ZnO the wrong strongest line. They grow fast as a gap narrows, so any error in the gap shows in them, and a laser of 2.33 eV that is near the real gap, or above it, gives other strengths, by resonance.", "Polar modes are given at their transverse frequencies, with only the Raman area that is scattered within about 15 cm⁻¹ of those. Their longitudinal and oblique waves scatter at other frequencies, up to 400 cm⁻¹, and are left out of the lines, the total and the shares."]}, "run_times": {"this_property": ["r²SCAN DFPT Γ-point phonons, permittivity and Born charges with their ground state (8 atoms, 5×5×5 k-mesh, further k-points of its own for the field's response): 35 s on 16 vCPUs (AMD EPYC).", "r²SCAN DFPT Raman tensors and χ⁽²⁾ with their ground state (8 atoms, 4×4×4 k-mesh, 9×9×9 k-mesh for the density and further k-points of its own for the field's response): 2.0 min on 16 vCPUs (AMD EPYC).", "Together these used 42 vCPU-minutes."]}}